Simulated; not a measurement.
{"formula": "BaSe2", "space_group": "C2/c", "property": "point defect", "of": {"defect": "N on Se's site"}, "method": {"name": "HSE06 supercell at one k-point, with the atoms held where r²SCAN+rVV10 left them after a search in PBEsol, and corrected for its size", "program": "VASP 6.6.1, with our DFT code for the band gap and the permittivities, and pydefect 0.10.1 for the correction", "known_error": "Only two deep acceptors' levels were checked, which were 0.06 and 0.13 eV deeper than measured."}, "notes": ["Charges from +1 to −1 were calculated, in a supercell of 48 atoms whose images lie 9.9 Å apart. There, at one mean-value k-point, away from Γ, VASP relaxed twelve defect structures with PBEsol, and then, with r²SCAN+rVV10, the best at each charge that the defect held. A relaxation stops, often at its first step in the second functional, once it is predicted to gain under 4 meV more in the first or 8 meV in the second, and that gain is counted. One that runs out of steps may have up to 50 meV left. The size correction (after Kumagai and Oba) uses a static permittivity of 8.4 to 13.5 by axis.", "Each charge's spin was chosen at a k-point that splits degenerate levels, and in PBEsol unless another came close there, so a higher one may be the true one. Only the nearest neighbours are listed, so longer bonds may be left out."], "caution": "Some of these results are doubtful; see the notes after them.", "structure": {"cell": {"a": 9.775, "b": 4.915, "c": 9.314, "beta": 117.87}, "sites": [["Ba", "4e", 0, 0.1279, 0.25], ["Se", "8f", 0.1567, 0.3711, 0.0271]], "relaxed_in": "r²SCAN+rVV10", "starting_structure": "a measured one from the Crystallography Open Database"}, "values": {"host_band_gap_eV": 1.64, "stable_charges": [1, 0, -1], "transition_levels": [{"charges": "+1/0", "above_valence_band_eV": 0.83, "below_conduction_band_eV": 0.81}, {"charges": "0/-1", "above_valence_band_eV": 1.21, "below_conduction_band_eV": 0.43}]}, "ground_state": {"method": "r²SCAN+rVV10", "program": "our DFT code", "energy_above_hull_meV_per_atom": 11, "magnetic_order": "none"}, "notes_on_the_results": {"notes": ["VASP then ran HSE06 on three of the defect's structures and on the perfect cell, with the atoms held. Those are the states that were stable in r²SCAN or might become so, and the hybrid hasn't tested any other charge. The valence-band top is the perfect cell's highest level, moved by r²SCAN's step from its k-point to the true top, and the gap of 1.6 eV is HSE06's by our DFT code.", "As the Fermi level rises through the gap, the defect's charge goes from +1 to 0, then −1. (+1/0) lies 0.83 eV above the valence-band top and 0.81 eV below the conduction-band bottom. (0/−1) lies 1.21 eV above the valence-band top and 0.43 eV below the conduction-band bottom.", "Counting from the valence-band top, the study from r²SCAN+rVV10's energies, in the same gap, has (+1/0) at 0.66 eV; (0/−1) at 1.14 eV.", "At a charge of −1, it has 2 Se at 1.95 to 1.98 Å, where Se had 1 Se at 2.42 Å, and lies 1.5 Å off the site, and one Se atom has moved 1.9 Å towards the defect's site. At a charge of 0, with one unpaired electron and 60% of the atoms' spin on one N, it has 2 Se at 1.87 to 1.94 Å, where Se had 1 Se at 2.42 Å, and lies 1.4 Å off the site, and one Se atom has moved 1.9 Å towards the defect's site. At a charge of +1, with two unpaired electrons and 69% of the atoms' spin on one N, it has 1 Se at 1.75 Å, where Se had 1 Se at 2.42 Å, and lies 0.6 Å off the site.", "At a charge of −1, HSE06 leaves a force of 0.7 eV/Å, net of any in the perfect cell, on an atom, so that state might gain up to some tenths of an eV by relaxing.", "The remaining notes are on the crystal's structure and ground state.", "At its size, the gap in r²SCAN+rVV10 is typically 20 to 40% too narrow, by our tests, and can be under half the real one."]}, "run_times": {"this_property": ["Our DFT code, r²SCAN single point, 2 runs (6 atoms): 7 s (60 k-points) and 14 s (240 k-points) on 4 vCPUs (AMD EPYC).", "Our DFT code, r²SCAN single point with band energies, 5 runs (6 atoms): from 6 s (60 k-points, bands at 15 k-points) to 15 s (60 k-points, bands at 103 k-points) on 4 vCPUs (AMD EPYC), summing to 53 s.", "Our DFT code, HSE06 single point with band energies (6 atoms, 81 k-points, bands at 7 k-points): 2.0 min on 16 vCPUs (AMD EPYC).", "Our DFT code, r²SCAN DFPT Γ-point phonons, permittivity and Born charges with their ground state (6 atoms, 120 k-points, 800-point k-mesh for the density and further k-points of its own for the field's response): 2.3 min on 16 vCPUs (AMD EPYC).", "pydefect, finite-size charge corrections, 12 runs: 2 to 3 s each on 4 vCPUs (AMD EPYC), summing to 25 s.", "Its runs, timed or not, include those on the perfect crystal, and the semilocal search for the defect's structures."]}}